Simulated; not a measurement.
{"formula": "YScH2Br4", "space_group": "P-6m2", "property": "electric field gradients and quadrupole couplings", "method": {"name": "r²SCAN+rVV10", "program": "dft", "known_error": "In our tests on 74 crystals, 83 quadrupole couplings of various elements lay typically 10% from the measured ones, and within 25% four times in five, though small ones can be far off."}, "notes": ["The gradients are for atoms at rest. Vzz is the tensor's principal value of largest size. A coupling is the size of eQVzz/h, for the isotope's tabulated quadrupole moment Q (Stone, IAEA, INDC(NDS)-0833, 2021). A site's number counts its element's sites in the structure's order.", "Our tests had no ²H.", "The remaining notes are on the crystal's structure and ground state.", "The gap of a halide in r²SCAN+rVV10 is typically 25 to 35% too narrow, by our tests."], "values": {"sites": {"Y": {"Vzz_1e21_V_per_m2": 4.55, "asymmetry": 0.0}, "Sc": {"Vzz_1e21_V_per_m2": 1.63, "asymmetry": 0.0, "isotope": "45Sc", "quadrupole_coupling_size_MHz": 8.65, "highest_NQR_line_MHz": 1.85}, "H1": {"Vzz_1e21_V_per_m2": -0.59, "asymmetry": 0.0, "isotope": "2H", "quadrupole_coupling_size_MHz": 0.041, "highest_NQR_line_MHz": 0.03}, "H2": {"Vzz_1e21_V_per_m2": -0.41, "asymmetry": 0.0, "isotope": "2H", "quadrupole_coupling_size_MHz": 0.029, "highest_NQR_line_MHz": 0.021}, "Br1": {"Vzz_1e21_V_per_m2": 2.8, "asymmetry": 0.0, "Vzz_axis": "along c", "isotope": "79Br", "quadrupole_coupling_size_MHz": 20.9, "highest_NQR_line_MHz": 10.5}, "Br2": {"Vzz_1e21_V_per_m2": 7.16, "asymmetry": 0.0, "Vzz_axis": "along c", "isotope": "79Br", "quadrupole_coupling_size_MHz": 53.4, "highest_NQR_line_MHz": 26.7}}}, "structure": {"cell": {"a": 3.706, "c": 13.917}, "sites": [["Y", "1a", 0, 0, 0], ["Sc", "1b", 0, 0, 0.5], ["H", "1c", "1/3", "2/3", 0], ["H", "1f", "2/3", "1/3", 0.5], ["Br", "2h", "1/3", "2/3", 0.3703], ["Br", "2i", "2/3", "1/3", 0.1397]], "relaxed_in": "r²SCAN+rVV10", "starting_structure": "a calculated one from the Open Quantum Materials Database"}, "ground_state": {"method": "r²SCAN+rVV10", "program": "dft", "energy_above_hull_meV_per_atom": 17, "magnetic_order": "none"}, "notes_on_the_results": {"notes": ["By Löwdin's projections, Br1's p orbital along the axis of Vzz holds 1.78 electrons, and the two across it 1.79 each on average; Br2's p orbital along the axis of Vzz holds 1.75 electrons, and the two across it 1.79 each on average. These counts move charge from anions to cations, so they compare only between sites with like neighbours, and to about 0.03 electron. In our tests an imbalance of under 0.2 electron followed the gradient poorly."]}, "run_times": {"this_property": ["r²SCAN+rVV10 single point with electric field gradients (8 atoms, 300 k-points): 8 s on 4 vCPUs (Intel Xeon).", "r²SCAN+rVV10 single point (8 atoms, 300 k-points): 9 s on 4 vCPUs (Intel Xeon).", "Together these used 68 vCPU-seconds."]}}